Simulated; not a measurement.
{"formula": "Si3N4", "space_group": "P6_3/m", "property": "a dopant's or impurity's charge states, levels and formation energy", "of": {"defect": "Cd on Si's site"}, "series": ["Guests on Si's site in Si3N4 (P6_3/m)", "Cd on Si's site in different crystals"], "results": {"r²SCAN": {"method": {"name": "r²SCAN supercell at one k-point, searched from several starting structures in PBEsol, corrected for its size, and set against HSE06's band edges, with the energies of the states that are stable or nearly so from a larger supercell of 168 atoms", "program": "VASP 6.6.1 for the supercells and the alignment of the band edges, and our DFT code for the host's permittivities, gap in HSE06 and competing phases, with our own scripts for the search, the relaxations and the size correction", "known_error": "As it's run here, against 16 measured levels of s and p elements on a site (12 in Si or Ge), this method was 0.09 eV off on average, or 7% of the gap (34% at worst), where guessing mid-gap is 31% off. That passed our mark. It gave no value for 2 more. The tests of the method as it's run here weren't blind: the calculation, and our rules for which values count, were refined after results on those cases had been seen, though nothing was fitted to them. Localised holes have come out as much as 0.8 eV too deep, which for Zn in Ga₂O₃ was 108% of the measured depth. Formation energies were checked only for 8 interstitial 3d metals in Si, and were 0.43 eV (16%) from measured ones on average, and mostly too low.", "formation_energies": "They are VASP's, all lowered by 0.18 eV, which is our DFT code's difference from it on single points at a charge of −2, each with its own elements. That is because VASP's PAW files here are lighter."}, "values": {"host_band_gap_in_HSE06_eV": 5.77, "stable_charges": [0, -1, -2], "further_charges_may_be_stable": true, "transition_levels": [{"charges": "0/-1", "above_valence_band_eV": null, "below_conduction_band_eV": null}, {"charges": "-1/-2", "rests_on": "the carrier's orbital in the distorted cell without it, which avoids self-interaction", "above_valence_band_eV": 1.86, "below_conduction_band_eV": 3.91, "kind": "hole localised at the defect"}], "formation_energy_with_fermi_level_at_valence_band_top_eV": {"+2": 8.45, "0": null, "-1": 7.95, "-2": 9.8, "-4": 21.98}, "formation_energy_with_fermi_level_in_mid_gap_eV": 4.04, "growth_for_these_energies": {"favours_the_defect": "most", "chemical_potentials_from_elements_at_0_K_eV": {"Cd": 0.0, "Si": -1.6}, "in_equilibrium_with": ["elemental Cd", "N₂ gas at 1000 K and 1 bar"]}, "unpaired_electrons": {"-1": 1, "-2": 0}, "capture_of_a_carrier": {"charge_before": -1, "captures": "electron", "zero_phonon_line_eV": 3.91, "relaxation_energy_eV": 0.77, "mean_phonon_energy_meV": 94, "huang_rhys_factor": 8.2, "classical_barrier_to_nonradiative_capture_eV": 3.18, "emission_peak_if_radiative_eV": 3.14, "emission_width_at_300_K_eV": 0.65}}, "bader_charges": {"method": "Bader's partition of r²SCAN's density in our DFT code, on VASP's structures and spins, in units of e. They are usually much smaller than formal charges.", "by_the_cell's_charge": {"−2": {"guest": 1.11, "atom_that_it_replaces": 3.22, "nearest_neighbours": [{"element": "N", "count": 4, "mean_charge": -2.27, "in_the_perfect_crystal": -2.41}]}}}, "second_code": {"method": "Our DFT code repeated the stable states in r²SCAN as single points on VASP's structures and spins, with its own PAW files and its own energies of the elements. It then searched each for a lower electronic state, with the spin free and the atoms held. The structures, the band edges, any change in a larger supercell and any hydrogen-like estimate are taken from the first calculation, so those aren't checked. For a localised carrier only the closed shell at its structure was repeated, since its energy is taken from that.", "levels_above_valence_band": {"(−1/−2)": {"VASP_eV": 1.86, "dft_eV": 1.84, "difference_as_percent_of_the_gap": -0.4}}, "formation_energy_from_the_elements_in_mid_gap": {"VASP_eV": 5.82, "dft_eV": 5.64, "difference_as_percent": -3.1}, "search_by_charge": {"−2": "It found no state more than 0.05 eV lower."}}}, "HSE06": {"method": {"name": "HSE06 supercell at one k-point, with the atoms relaxed from where r²SCAN left them after a search in PBEsol, and from its own state with a further hole, and corrected for its size, with r²SCAN's changes of energy in a larger supercell of 168 atoms", "program": "Our DFT code, after the semilocal runs in VASP 6.6.1, with our own scripts for the search, the relaxations and the size correction", "known_error": "As it's run here, against 18 measured levels of s and p elements on a site (13 in Si or Ge), this method was 0.08 eV off on average, or 9% of the gap (36% at worst), and mostly too high, where guessing mid-gap is 32% off. That passed our mark. The tests of the method as it's run here weren't blind: the calculation, and our rules for which values count, were refined after results on those cases had been seen, though nothing was fitted to them. It usually binds a localised hole less deeply than the study in r²SCAN does."}, "values": {"host_band_gap_eV": 5.77, "stable_charges": [1, 0, -1, -2], "further_charges_may_be_stable": true, "transition_levels": [{"charges": "+1/0", "above_valence_band_eV": 0.01, "below_conduction_band_eV": 5.76}, {"charges": "0/-1", "above_valence_band_eV": 0.7, "below_conduction_band_eV": 5.07}, {"charges": "-1/-2", "above_valence_band_eV": 1.45, "below_conduction_band_eV": 4.32}], "capture_of_a_carrier": {"charge_before": -1, "captures": "electron", "zero_phonon_line_eV": 4.32, "relaxation_energy_eV": 0.87, "mean_phonon_energy_meV": 93, "huang_rhys_factor": 9.4, "classical_barrier_to_nonradiative_capture_eV": 3.44, "emission_peak_if_radiative_eV": 3.45, "emission_width_at_300_K_eV": 0.69}}}, "DD-RSH-CAM": {"method": {"name": "DD-RSH-CAM supercell at one k-point, with the atoms relaxed from where r²SCAN left them after a search in PBEsol, and from its own state with a further hole, and corrected for its size, with r²SCAN's changes of energy in a larger supercell of 168 atoms", "program": "Our DFT code, after the semilocal runs in VASP 6.6.1, with our own scripts for the search, the relaxations and the size correction", "known_error": "As it's run here, against 16 measured levels of s and p elements on a site (13 in Si or Ge), this method was 0.10 eV off on average, or 10% of the gap (42% at worst), and mostly too high, where guessing mid-gap is 31% off. That passed our mark. It gave no value for 2 more. The tests of the method as it's run here weren't blind: the calculation, and our rules for which values count, were refined after results on those cases had been seen, though nothing was fitted to them. Localised holes have come out over 1 eV too deep, which for Li in MgO is over 150% of the measured depth."}, "values": {"host_band_gap_eV": 6.87, "stable_charges": null, "transition_levels": [{"charges": "+1/0", "above_valence_band_eV": null, "below_conduction_band_eV": null}, {"charges": "0/-1", "above_valence_band_eV": null, "below_conduction_band_eV": null}, {"charges": "-1/-2", "above_valence_band_eV": null, "below_conduction_band_eV": null}, {"charges": "-2/-4", "above_valence_band_eV": null, "below_conduction_band_eV": null}]}}}, "agreement": "The functionals r²SCAN and HSE06 agree that this defect can turn negative (an acceptor level), but not on whether it can also turn positive (a donor level): in r²SCAN it is stable at a charge of 0, −1 and −2; in HSE06 at +1, 0, −1 and −2. A level counts here however deep it is, and needn't dope the crystal. Further charges may be stable in each. The defect has no settled list of charges in DD-RSH-CAM. The one level that can be compared is (−1/−2): r²SCAN and HSE06 put it 32% and 25% of the way up their gaps, and differ by 7% of the gap. Levels that aren't settled in r²SCAN and DD-RSH-CAM are left out of this comparison, and may differ more. These results aren't independent: the hybrids start from r²SCAN's structures and spins, from each other's, or from their own with a further hole, and try no other charge, and r²SCAN takes HSE06's band edges.", "formation_energy_from_the_elements_in_mid_gap": {"about": "The guest comes from its element at 0 K, and any atom that it replaces returns to its own, so no compound limits their chemical potentials. The Fermi level is in the middle of HSE06's gap, and each method has its own lowest charge there. The elements have r²SCAN's structures and magnetic orders in each method, but for weak moments and moves worth under 0.05 eV, and any change that r²SCAN found in a larger supercell is added in each, unless the notes on HSE06 say otherwise. Unless it's noted otherwise, the r²SCAN and rev-vdW-DF2 values are VASP's, shifted by our DFT code's difference from it on single points in r²SCAN. The HSE06 value comes from the same code and supercells as its levels, with no dispersion forces. The rev-vdW-DF2 value comes from single points in VASP on r²SCAN's structures and spins, at each charge within 0.5 eV of the lowest in r²SCAN. HSE06's and rev-vdW-DF2's formation energies haven't been checked against measurements.", "r²SCAN": {"program": "VASP, shifted towards our DFT code", "charge": -2, "energy_eV": 5.64}, "HSE06": {"program": "our DFT code", "charge": -2, "energy_eV": 5.6, "by_charge_with_fermi_level_at_valence_band_top_eV": {"+1": 9.22, "0": 9.23, "−1": 9.92, "−2": 11.37}}, "rev-vdW-DF2": {"program": "VASP, shifted towards our DFT code", "charge": -2, "energy_eV": 5.57}, "agreement": {"on_the_sign": "they agree", "spread_eV": 0.07, "spread_as_percent_of_the_mean_size": 1}}, "explaining_quantities": {"about": "These are for the first supercell, and the charges that came out stable, except those whose energy is only an estimate. Each functional relaxes from the last one's structure, and stops once it's predicted to gain under 8 meV more (16 in r²SCAN, after its first step), so distances may be a few hundredths of an Å off its own minimum, or still the last one's. One k-point can split bonds that should be equal, by as much as 6% for a soft centre in a narrow gap, and so a splitting of that size doesn't show a real distortion. A guest's move off its site may be false too. Orbitals are Kohn–Sham ones at the supercell's one k-point, which misses the band edges, and count from that functional's own valence-band top with no correction for the cell's charge, so they aren't transition levels. The nearest atoms needn't all be bonded.", "host_band_edges_on_r²SCAN's_structure_with_the_mean_potentials_aligned": {"r²SCAN": {"valence_band_top_eV": 0.0, "conduction_band_bottom_eV": 4.98}, "HSE06": {"valence_band_top_eV": -0.69, "conduction_band_bottom_eV": 5.08}}, "host_static_permittivity_in_r²SCAN_principal_values": [7.8, 7.8, 7.8], "r²SCAN": {"moments_and_shares": "within VASP's atomic spheres", "nearest_atoms_of_the_replaced_atom_Å": {"N": [1.73, 1.73, 1.74, 1.74]}, "by_charge": {"-1": {"nearest_atoms_Å": {"N": [2.05, 2.05, 2.07, 2.14]}, "guest_off_its_site_Å": 0.14, "largest_move_of_a_host_atom_Å": 0.39, "percent_of_the_trapped_carrier_on_the_guest": 3}, "-2": {"nearest_atoms_Å": {"N": [2.07, 2.07, 2.09, 2.11]}, "guest_off_its_site_Å": 0.11, "largest_move_of_a_host_atom_Å": 0.39, "the_cell's_moment_μB": 0, "highest_filled_orbital": {"eV": 0.34, "percent_on_the_guest": 5}, "lowest_empty_orbital": {"eV": 5.37, "percent_on_the_guest": 0}}}}, "HSE06": {"moments_and_shares": "Hirshfeld's and Voronoi's, in our DFT code", "nearest_atoms_of_the_replaced_atom_Å": {"N": [1.73, 1.73, 1.74, 1.74]}, "by_charge": {"+1": {"nearest_atoms_Å": {"N": [2.03, 2.07, 2.09, 2.1]}, "guest_off_its_site_Å": 0.09, "largest_move_of_a_host_atom_Å": 0.38, "the_cell's_moment_μB": 3, "moment_on_the_guest_μB": 0.09, "highest_filled_orbital": {"eV": -0.24, "percent_on_the_guest": 2}, "lowest_empty_orbital": {"eV": 0.86, "percent_on_the_guest": 4}}, "0": {"nearest_atoms_Å": {"N": [2.03, 2.03, 2.1, 2.12]}, "guest_off_its_site_Å": 0.12, "largest_move_of_a_host_atom_Å": 0.35, "the_cell's_moment_μB": 2, "moment_on_the_guest_μB": 0.07, "highest_filled_orbital": {"eV": -0.19, "percent_on_the_guest": 2}, "lowest_empty_orbital": {"eV": 1.07, "percent_on_the_guest": 5}}, "-1": {"nearest_atoms_Å": {"N": [2.04, 2.04, 2.06, 2.14]}, "guest_off_its_site_Å": 0.15, "largest_move_of_a_host_atom_Å": 0.38, "the_cell's_moment_μB": 1, "moment_on_the_guest_μB": 0.02, "highest_filled_orbital": {"eV": 0.1, "percent_on_the_guest": 5}, "lowest_empty_orbital": {"eV": 1.6, "percent_on_the_guest": 2}}, "-2": {"nearest_atoms_Å": {"N": [2.06, 2.06, 2.08, 2.09]}, "guest_off_its_site_Å": 0.11, "largest_move_of_a_host_atom_Å": 0.38, "the_cell's_moment_μB": 0, "highest_filled_orbital": {"eV": 0.29, "percent_on_the_guest": 3}, "lowest_empty_orbital": {"eV": 6.17, "percent_on_the_guest": 0}}}}, "DD-RSH-CAM": {"moments_and_shares": "Hirshfeld's and Voronoi's, in our DFT code", "nearest_atoms_of_the_replaced_atom_Å": {"N": [1.73, 1.74, 1.74, 1.74]}, "by_charge": {"+1": {"is_settled": false, "nearest_atoms_Å": {"N": [2.03, 2.08, 2.09, 2.12]}, "guest_off_its_site_Å": 0.1, "largest_move_of_a_host_atom_Å": 0.39, "the_cell's_moment_μB": 3, "moment_on_the_guest_μB": 0.07, "highest_filled_orbital": {"eV": -0.27, "percent_on_the_guest": 2}, "lowest_empty_orbital": {"eV": 2.33, "percent_on_the_guest": 3}}, "0": {"is_settled": false, "nearest_atoms_Å": {"N": [2.03, 2.03, 2.11, 2.14]}, "guest_off_its_site_Å": 0.13, "largest_move_of_a_host_atom_Å": 0.36, "the_cell's_moment_μB": 2, "moment_on_the_guest_μB": 0.05, "highest_filled_orbital": {"eV": -0.2, "percent_on_the_guest": 2}, "lowest_empty_orbital": {"eV": 2.57, "percent_on_the_guest": 3}}, "-1": {"is_settled": false, "nearest_atoms_Å": {"N": [2.05, 2.05, 2.07, 2.15]}, "guest_off_its_site_Å": 0.15, "largest_move_of_a_host_atom_Å": 0.39, "the_cell's_moment_μB": 1, "moment_on_the_guest_μB": 0.01, "highest_filled_orbital": {"eV": 0.08, "percent_on_the_guest": 4}, "lowest_empty_orbital": {"eV": 3.09, "percent_on_the_guest": 1}}, "-2": {"is_settled": false, "nearest_atoms_Å": {"N": [2.06, 2.06, 2.08, 2.08]}, "guest_off_its_site_Å": 0.1, "largest_move_of_a_host_atom_Å": 0.38, "the_cell's_moment_μB": 0, "highest_filled_orbital": {"eV": 0.26, "percent_on_the_guest": 2}, "lowest_empty_orbital": {"eV": 7.29, "percent_on_the_guest": 0}}, "-4": {"is_settled": false, "nearest_atoms_Å": {"N": [2.06, 2.06, 2.09, 2.11]}, "guest_off_its_site_Å": 0.12, "largest_move_of_a_host_atom_Å": 0.39, "the_cell's_moment_μB": 0, "highest_filled_orbital": {"eV": 2.95, "percent_on_the_guest": 0}, "lowest_empty_orbital": {"eV": 7.17, "percent_on_the_guest": 0}}}}}, "structure": {"host": {"relaxed_in": "r²SCAN", "relaxed_by": "our DFT code", "cell": {"a": 7.606, "c": 2.906}, "sites": [["Si", "6h", 0.1754, 0.406, 0.25], ["N", "2c", "1/3", "2/3", 0.25], ["N", "6h", 0.3303, 0.2991, 0.25]], "starting_structure": "a measured one from the Crystallography Open Database"}, "defect_in_r²SCAN": {"supercell_vectors_Å": [[3.803, -6.587, 5.812], [-7.606, 0.0, 5.812], [-3.803, -6.587, -5.812]], "the_16_nearest_atoms_from_the_guest_by_charge_Å": {"-1": [["N", -0.91, -0.48, 1.77], ["N", -0.92, -0.45, -1.78], ["N", 1.97, -0.65, 0.0], ["N", 0.36, 2.11, 0.01], ["Si", 0.09, 0.08, -2.94], ["Si", 0.1, 0.04, 2.95], ["Si", -2.19, -1.46, -1.52], ["Si", -2.19, -1.47, 1.51], ["N", -2.47, 1.83, 0.0], ["Si", -1.14, 2.95, 0.0], ["Si", 2.6, -1.07, 1.45], ["Si", 2.59, -1.07, -1.46], ["N", -2.11, -2.37, -0.01], ["Si", 2.0, 2.59, 0.0], ["N", 0.29, 1.78, 2.84], ["N", 0.32, 1.81, -2.82]], "-2": [["N", -0.9, -0.57, 1.78], ["N", -0.91, -0.53, -1.78], ["N", 1.96, -0.75, -0.01], ["N", 0.35, 2.08, 0.02], ["Si", 0.09, 0.01, -2.95], ["Si", 0.09, -0.02, 2.96], ["N", -2.47, 1.77, 0.0], ["Si", -1.08, 2.86, 0.01], ["Si", -2.18, -1.54, 1.51], ["Si", -2.18, -1.54, -1.52], ["Si", 1.93, 2.49, 0.0], ["Si", 2.59, -1.14, 1.45], ["Si", 2.59, -1.15, -1.46], ["N", -2.12, -2.44, -0.01], ["N", 0.32, 1.73, -2.9], ["N", 0.29, 1.7, 2.93]]}}}, "notes": {"on all the methods": ["Charges from +2 to −4 were calculated, in a supercell of 84 atoms whose images lie 9.6 Å apart. There, at one mean-value k-point, away from Γ, VASP relaxed 69 defect structures with PBEsol, and then, with r²SCAN, the best at each charge that the defect held. A relaxation stops, often at its first step in the second functional, once it is predicted to gain under 4 meV more in the first or 8 meV in the second (16 after its first step), and that gain is counted. One that runs out of steps may have up to 50 meV left. The size correction (after Kumagai and Oba) uses a static permittivity of 7.7 to 7.8 by axis. Of the structures in PBEsol, 24 began from random distortions, at charges of +1, 0, −1 and −2. Where PBEsol left other forms near the best there, the lowest few were relaxed in r²SCAN too. Last, two in PBEsol began from the best structure of a nearby charge. That stage found no clearly lower state that is counted.", "Only the nearest neighbours are listed, so longer bonds may be left out.", "Every value leaves out spin–orbit coupling, which in r²SCAN hardly changes the host's gap.", "The host was relaxed with its symmetry kept. On a coarser k-mesh that both codes took, VASP's gap with the supercell's PAW files differs from our DFT code's in HSE06 by −0.003 eV (−0.1%), and in DD-RSH-CAM by +0.005 eV (+0.1%).", "DD-RSH-CAM's share of exact exchange comes from the electronic permittivity in r²SCAN, and wasn't made self-consistent. Fitted to the screening in the random-phase approximation on r²SCAN's bands, its inverse range is 1.46 Å⁻¹.", "The search can still miss a lower structure. In 91 settled defects of a random sample, twelve further random starting structures at each charge that they held lowered the least energy at some Fermi level by over 0.1 eV in 11, in r²SCAN's first supercell. The median of those falls was 0.4 eV (17% of the gap), and the largest 1.9 eV. Counting unstable charges too, 27 of 424 states fell by over 0.1 eV. This record's values include no such further random structures.", "To scale any error here, 0.1 eV is 1.7% of this crystal's gap in HSE06. The tests and other runs of ours that the methods' notes cite mostly used earlier builds of the programs."], "on r²SCAN": ["Aligned by the mean electrostatic potential, HSE06's valence-band top lies 0.69 eV below r²SCAN's, and its conduction-band bottom 0.10 eV above r²SCAN's, whose gap is 4.98 eV with the supercell's settings. Unless it is said below, a deep level stays put while those edges move, so its depth changes by that edge's shift.", "With r²SCAN, VASP also relaxed the states that are stable or nearly so in a larger supercell, of 168 atoms whose images lie 13.2 Å apart, and corrected them likewise. That changed their energies by −0.02 eV at −1, −0.02 eV at −1 with the hole trapped and −0.04 eV at −2. The results include those changes, while the structures and the relaxation that follows a capture are the first cell's. Any other charge takes the change of the nearest one that was repeated without a trapped carrier. Counting from the valence-band top, the first cell alone gave (0/−1) not settled; (−1/−2) at 1.87 eV.", "The level (0/−1) isn't given: a further hole may well be held like the one before it, but this method can't show how deeply. At the level (−1/−2) the hole is localised on a single N (one with 1 Cd and 2 Si neighbours). Its energy is taken from the orbital that it empties, in the distorted cell with that orbital filled, since r²SCAN would spread it out, and moves with the valence-band top from r²SCAN to HSE06. It isn't known whether the defect can turn positive.", "At a charge of −2, it has 4 N at 2.07 to 2.11 Å, where Si had 4 N at 1.73 Å. At a charge of −1 the defect has the localised hole. 66% of its orbital is on one N, with 13% in all on two more N nearby. The first N's 2 bonds to Si, of 1.63 Å, lengthen by 0.08 Å, and its bond to Cd, of 2.11 Å, lengthens by 0.03 Å.", "At a charge of +2 it or the atoms near it can rearrange, but the best such structure that was found misses being stable by 0.74 eV where it comes nearest: it has 4 N at 2.12 to 2.56 Å, where Si had 4 N at 1.73 Å (of which 1 N is now 3.45 Å away), and lies 1.9 Å off the site, and one N atom has moved 1.4 Å off its site, and two N have formed a bond of 1.55 Å.", "At a charge of −1 the defect can capture an electron from the conduction-band bottom, which frees 3.91 eV. The atoms then move, by 1.1 amu^½ Å in mass-weighted distance, and give 0.77 eV to phonons, so the emission peaks at 3.14 eV. Of that relaxation, 0.23 eV is the correction for the cell's size, mostly for the ions' polarisation beyond it. The motion and its forces are only those within the cell. By the forces that set off that motion, the phonons' mean energy is 94 meV, and so the Huang–Rhys factor is 8.2. That makes the band 0.64 eV wide at half its height in the cold, and 0.65 eV at 300 K. The two states' parabolas cross 3.2 eV up, which is the classical barrier to capture without light. Any error in HSE06's gap passes into these energies. Stiff modes rule the phonons' mean energy, so the Huang–Rhys factor is a lower bound. The electron is taken from its band's edge, though by this method it first traps itself in this crystal, by perhaps 0.28 eV, which would lower the zero-phonon line by as much. In our tests of an earlier version of this method in GaN, emission peaks were 0.15 to 0.9 eV too low, or 4 to 26% of its gap.", "These further numbers aren't settled. A state at a charge of 0 isn't counted, since this method can't put a further, loosely held hole on the same footing as the trapped first one. If it is counted, then by r²SCAN's own states, at +2, +1, 0, −1, −2 and −4, without the trapped one, (0/−1) lies 1.02 eV above the valence-band top.", "By this method a hole also traps itself in the perfect crystal, by 0.16 eV, so no more than the rest of its depth binds it to the defect.", "These numbers aren't settled, and are only for information. With the Fermi level at the valence-band top, the formation energy came out at 7.71 eV or less at a charge of 0. A bound isn't a run's energy, but that of the next charge with a weakly bound carrier added.", "N₂ is taken as no richer than at 1000 K and 1 bar, and all else is at 0 K. With the Fermi level less than 0.86 eV below the conduction-band bottom its energy is below zero, so it would form until it had pushed the Fermi level back.", "The supercell's shape and volume were held, and the strain around this Cd reaches its images, so the formation energies may be too high or too low.", "The size correction reaches 3.4 eV in the first supercell, so the energy at a charge of −4 is less sure. HSE06 often makes so wide a gap too narrow, by a few tenths of an eV or, in the widest, by over 2 eV, so levels may lie further from one edge or both than is given, and one just inside the true gap may be missed. The edges' error also passes into the formation energies of charged states, and of those with a shallow or localised carrier.", "The chemical potentials rest on energies at 0 K in r²SCAN, by our DFT code, of the elements, the host and any competing phases, each relaxed within its symmetry and searched for lower magnetic states in small cells. Those phases were picked from lists of known and predicted crystals by earlier calculations and learned potentials' estimates, so one may have been missed. Unmeasured cells that seem to be only the host with a little of the guest weren't counted."], "on HSE06": ["Our DFT code then relaxed the perfect cell and nine of the defect's structures in HSE06, on the same lattice. The perfect cell's atoms hardly moved. The valence-band top and the gap of 5.77 eV are HSE06's by our DFT code for the crystal's own cell, whose atoms were relaxed likewise, but on a k-mesh and with its symmetry kept. That hardly changed the gap.", "At each structure's end our DFT code searched for a lower electronic state, with the net spin free. The atoms were held in that search, so it can miss a state that is lower only once they have moved. For the states that count it found none more than 0.03 eV lower.", "At a charge of 0 the defect was also relaxed from this hybrid's state at a charge of −1, with a further hole put on another N nearby, which gave the state that counts, whose gain on relaxing is from there. It takes the larger supercell's change at −1, whatever is said of its own charge. At a charge of +1 the defect was also relaxed from this hybrid's state at a charge of 0, with a further hole put on another N nearby, which gave the state that counts, whose gain on relaxing is from there. It takes the larger supercell's change at 0, whatever is said of its own charge.", "With r²SCAN, VASP also relaxed the states that are stable or nearly so in a larger supercell, of 168 atoms whose images lie 13.2 Å apart, and corrected them likewise. That changed their energies by −0.02 eV at −1 and −0.04 eV at −2. HSE06 wasn't run in that cell, and its energies at those charges are given the same changes. Any other charge takes the change of the nearest one that was repeated without a trapped carrier. Where its own hole is spread and not trapped, that state takes the change of the one without it.", "As the Fermi level rises through the gap, the defect's charge goes from +1 to 0, then −1, then −2. (+1/0) lies 0.01 eV above the valence-band top and 5.76 eV below the conduction-band bottom. (0/−1) lies 0.70 eV above the valence-band top and 5.07 eV below the conduction-band bottom. (−1/−2) lies 1.45 eV above the valence-band top and 4.32 eV below the conduction-band bottom.", "Counting from the valence-band top, the study from r²SCAN's energies, in the same gap, has (0/−1) not settled; (−1/−2) at 1.86 eV. That study's energy at a charge of −1 isn't plain r²SCAN's, whose self-interaction tends to spread a carrier. The trapped hole's energy is taken from its orbital, as calculated in the same structure without that carrier.", "At a charge of −2, it has 4 N at 2.06 to 2.09 Å, where Si had 4 N at 1.73 Å. At a charge of −1, with one unpaired electron and 64% of the atoms' spin on one N, it has 4 N at 2.04 to 2.14 Å, where Si had 4 N at 1.73 Å. At a charge of 0, with two unpaired electrons and 60% of the atoms' spin on two N, it has 4 N at 2.03 to 2.12 Å, where Si had 4 N at 1.73 Å. At a charge of +1, with three unpaired electrons and 64% of the atoms' spin on three N, it has 4 N at 2.03 to 2.10 Å, where Si had 4 N at 1.73 Å.", "The defect's own relaxation in HSE06 gained 0.05 eV at +2, 0.71 eV at +1, 0.68 eV at 0, 0.01 eV at −1, 0.01 eV at −2 and 0.02 eV at −4. With self-interaction taken out, the study in r²SCAN traps a hole 1.86 eV from the valence-band top, at a charge of −1. Methods can differ by half an eV or more on such a carrier, even on one structure.", "At a charge of −1 the defect can capture an electron from the conduction-band bottom, which frees 4.32 eV. The atoms then move, by 1.3 amu^½ Å in mass-weighted distance, and give 0.87 eV to phonons, so the emission peaks at 3.45 eV. Of that relaxation, 0.24 eV is the correction for the cell's size, mostly for the ions' polarisation beyond it. The motion and its forces are only those within the cell. By the forces that set off that motion, the phonons' mean energy is 93 meV, and so the Huang–Rhys factor is 9.4. That makes the band 0.67 eV wide at half its height in the cold, and 0.69 eV at 300 K. The two states' parabolas cross 3.4 eV up, which is the classical barrier to capture without light. Any error in HSE06's gap passes into these energies. Stiff modes rule the phonons' mean energy, so the Huang–Rhys factor is a lower bound. This hybrid's light, as it's calculated here, wasn't checked against measurement.", "The level (+1/0) lies so near the valence-band top that the charge +1 may not be stable. HSE06 often makes so wide a gap too narrow, by a few tenths of an eV or, in the widest, by over 2 eV, so levels may lie further from one edge or both than is given, and one just inside the true gap may be missed.", "The search can miss holes that are trapped on separate anions, and the hybrid was given a further start for them only where its notes say so, on one choice of atoms. So a state with several holes may lie lower than any here, by some tenths of an eV or more, which would move or add levels on the valence band's side.", "A further hole began with its spin parallel to the others. "], "on DD-RSH-CAM": ["Our DFT code then relaxed the perfect cell and nine of the defect's structures in DD-RSH-CAM, on the same lattice. The perfect cell's atoms moved by up to 0.01 Å, which gained 0.00 eV, and the defect's structures were given the same moves beforehand. The valence-band top and the gap of 6.87 eV are DD-RSH-CAM's by our DFT code for the crystal's own cell, whose atoms were relaxed likewise, but on a k-mesh and with its symmetry kept. That hardly changed the gap. DD-RSH-CAM's share of exact exchange falls from 100% at short range to 25% at long range, which is the inverse of the crystal's electronic permittivity, and is half way between at 0.3 Å.", "At each structure's end our DFT code searched for a lower electronic state, with the net spin free. The atoms were held in that search, so it can miss a state that is lower only once they have moved. For the states that count it found none more than 0.03 eV lower.", "At a charge of 0 the defect was also relaxed from this hybrid's state at a charge of −1, with a further hole put on another N nearby, which gave the state that counts, whose gain on relaxing is from there. It takes the larger supercell's change at −1, whatever is said of its own charge. At a charge of +1 the defect was also relaxed from this hybrid's state at a charge of 0, with a further hole put on another N nearby, which gave the state that counts, whose gain on relaxing is from there. It takes the larger supercell's change at 0, whatever is said of its own charge.", "With r²SCAN, VASP also relaxed the states that are stable or nearly so in a larger supercell, of 168 atoms whose images lie 13.2 Å apart, and corrected them likewise. That changed their energies by −0.02 eV at −1 and −0.04 eV at −2. DD-RSH-CAM wasn't run in that cell, and its energies at those charges are given the same changes. Any other charge takes the change of the nearest one that was repeated without a trapped carrier. Where its own hole is spread and not trapped, that state takes the change of the one without it.", "As the Fermi level rises through the gap, the defect's charge seems to go from +1 to 0, then −1, then −2, then −4. (+1/0) isn't settled, and came out 0.73 eV above the valence-band top and 6.15 eV below the conduction-band bottom. (0/−1) isn't settled, and came out 1.39 eV above the valence-band top and 5.49 eV below the conduction-band bottom. (−1/−2) isn't settled, and came out 2.19 eV above the valence-band top and 4.68 eV below the conduction-band bottom. (−2/−4) isn't settled: at a charge of −3, its hole might trap itself in so polar a crystal, and no distortion that would trap it was calculated. Whatever that state's energy, the charges −2 and −4 cross 6.73 eV above the valence-band top and 0.15 eV below the conduction-band bottom. The charge of −2 may not be stable at all, since the state at a charge of −3 may lie lower.", "Counting from the valence-band top, the study from r²SCAN's energies, in HSE06's gap of 5.8 eV, has (0/−1) not settled; (−1/−2) at 1.86 eV. That puts (−1/−2) 3.91 eV below HSE06's conduction-band bottom. That study's energy at a charge of −1 isn't plain r²SCAN's, whose self-interaction tends to spread a carrier. The trapped hole's energy is taken from its orbital, as calculated in the same structure without that carrier.", "At a charge of −2, it has 4 N at 2.07 Å, where Si had 4 N at 1.73 Å. At a charge of −1, with one unpaired electron and 69% of the atoms' spin on one N, it has 4 N at 2.05 to 2.15 Å, where Si had 4 N at 1.73 Å. At a charge of 0, with two unpaired electrons and 69% of the atoms' spin on two N, it has 4 N at 2.03 to 2.14 Å, where Si had 4 N at 1.73 Å. At a charge of −4, it has 4 N at 2.06 to 2.11 Å, where Si had 4 N at 1.73 Å. At a charge of +1, with three unpaired electrons and 70% of the atoms' spin on three N, it has 4 N at 2.03 to 2.12 Å, where Si had 4 N at 1.73 Å.", "The defect's own relaxation in DD-RSH-CAM gained 0.10 eV at +2, 0.56 eV at +1, 0.60 eV at 0, 0.03 eV at −1, 0.01 eV at −2 and 0.02 eV at −4. With self-interaction taken out, the study in r²SCAN traps a hole 1.86 eV from the valence-band top, at a charge of −1. Methods can differ by half an eV or more on such a carrier, even on one structure.", "The following capture's numbers are only for information, and aren't settled, since its level isn't. At a charge of −1 the defect can capture an electron from the conduction-band bottom, which frees 4.68 eV. The atoms then move, by 1.3 amu^½ Å in mass-weighted distance, and give 0.97 eV to phonons, so the emission peaks at 3.71 eV. Of that relaxation, 0.24 eV is the correction for the cell's size, mostly for the ions' polarisation beyond it. The motion and its forces are only those within the cell. By the forces that set off that motion, the phonons' mean energy is 93 meV, and so the Huang–Rhys factor is 10. That makes the band 0.71 eV wide at half its height in the cold, and 0.73 eV at 300 K. The two states' parabolas cross 3.6 eV up, which is the classical barrier to capture without light. Any error in DD-RSH-CAM's gap passes into these energies.", "The search can miss holes that are trapped on separate anions, and the hybrid was given a further start for them only where its notes say so, on one choice of atoms. So a state with several holes may lie lower than any here, by some tenths of an eV or more, which would move or add levels on the valence band's side.", "A further hole began with its spin parallel to the others. "]}, "run_times": ["HSE06 single point, with a search for lower states, in our DFT code (84 atoms): 217 s on 8 vCPUs (AMD EPYC).", "HSE06 relaxation, with a search for lower states, in our DFT code, 3 runs (84 atoms): 79 to 2,880 s each on 8 vCPUs (AMD EPYC, Intel Xeon).", "HSE06 band edges of the host in our DFT code (14 atoms): 9 s on 16 vCPUs (AMD EPYC).", "HSE06 relaxation of the host's own cell in our DFT code (14 atoms): 15 s on 8 vCPUs (AMD EPYC).", "HSE06 band edges of the host in our DFT code (14 atoms): 36 s on 8 vCPUs (Intel Xeon).", "HSE06 relaxation, with a search for lower states, in our DFT code, 6 runs (84 atoms): 12 to 33 s each on one H200.", "HSE06 relaxation, with a search for lower states, in our DFT code (84 atoms): 23 s on one H100.", "DD-RSH-CAM single point, with a search for lower states, in our DFT code (84 atoms): 264 s on 8 vCPUs (AMD EPYC).", "DD-RSH-CAM relaxation, with a search for lower states, in our DFT code, 3 runs (84 atoms): 142 to 1,431 s each on 8 vCPUs (AMD EPYC).", "DD-RSH-CAM band edges of the host in our DFT code (14 atoms): 12 s on 16 vCPUs (AMD EPYC).", "DD-RSH-CAM relaxation of the host's own cell in our DFT code (14 atoms): 55 s on 8 vCPUs (Intel Xeon).", "DD-RSH-CAM band edges of the host in our DFT code (14 atoms): 49 s on 8 vCPUs (Intel Xeon).", "DD-RSH-CAM relaxation, with a search for lower states, in our DFT code, 3 runs (84 atoms): 22 to 28 s each on one H100.", "DD-RSH-CAM relaxation, with a search for lower states, in our DFT code, 4 runs (84 atoms): 24 to 53 s each on one H200.", "HSE06 single point, with a search for lower states, in our DFT code (84 atoms): 13 s on one H100.", "DD-RSH-CAM single point, with a search for lower states, in our DFT code (84 atoms): 12 s on one H100.", "HSE06 single point of a reference in our DFT code, 2 runs (2 atoms): 13 to 33 s each on 8 vCPUs (AMD EPYC).", "r²SCAN single point, with a search for lower states, in our DFT code, 3 runs (84 atoms): 31 to 48 s each on 8 vCPUs (AMD EPYC, Intel Xeon).", "r²SCAN single point of a reference in our DFT code, 2 runs (2 atoms): 3 to 4 s each on 8 vCPUs (AMD EPYC)."]}